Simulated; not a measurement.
{"formula": "BaPd6Ge4", "space_group": "P-6m2", "property": "relaxed structure and formation energy", "method": {"name": "r²SCAN", "program": "dft", "known_error": "On alloys and other crystals with few anions or none in our tests, it missed measured formation enthalpies by 0.05 eV per atom and volumes by 1.5% on average. Its competing phases and elements may have used any of our builds. Put on one zero, their energies agreed within 0.13 meV per atom in nine of ten, but about one magnetic run in fifty ended in another state."}, "notes": ["A learned potential took the relaxation's first steps, and DFT finished it. No distortion of lower symmetry was looked for, except any that an order of spins or orbitals brings, so the crystal may be unstable against one.", "The hull is built from a list of measured and predicted phases of these elements, in the same method. Most of those were relaxed by a learned potential and then loosely by DFT, which in a few left the potential's cell as it was.", "In our tests the cohesive energies of 22 transition metals missed by 0.4 eV per atom on average, and a compound carries its elements' errors in proportion.", "The states at the Fermi level are averaged over about 0.1 eV.", "A label such as Pd1 counts that element's sites, in the structure's order.", "The formation energy is relative to bcc Ba, fcc Pd (ferromagnetic in r²SCAN, unlike the real metal; the moments lower that metal by about 10 meV per Pd atom) and diamond Ge.", "Our list of phases has no other structure of this formula, so none was compared."], "values": {"formation_energy_eV_per_atom": -0.578, "energy_above_hull_meV_per_atom": 33, "cohesive_energy_eV_per_atom": 4.41, "band_gap_eV": 0.0, "states_at_fermi_level_per_eV_per_atom": 0.39, "unenhanced_sommerfeld_coefficient_mJ_per_K2_per_mol_of_atoms": 0.93, "density_g_per_cm3": 9.3, "volume_Å3_per_atom": 17.3, "magnetic_order": "none", "dimensions_of_bonding": 3, "is_polar": false, "nearest_neighbours_Å": {"Pd–Ge": 2.55, "Ba–Ge": 3.28}, "neighbours": {"Ba": "6 Ge at 3.28 Å and 12 Pd (6 at 3.31 and 6 at 3.67 Å)", "Pd1": "5 Ge (1 at 2.55 and 4 at 2.65 Å), 6 Pd (2 at 2.88 and 4 at 3.04 Å) and 2 Ba at 3.67 Å", "Pd2": "4 Ge (2 at 2.57 and 2 at 2.63 Å), 6 Pd (2 at 2.82 and 4 at 3.04 Å) and 2 Ba at 3.31 Å", "Ge1": "9 Pd (3 at 2.55 and 6 at 2.63 Å)", "Ge2": "6 Pd (2 at 2.57 and 4 at 2.65 Å), 2 Ge at 2.87 Å and 2 Ba at 3.28 Å"}, "lowest_mixture_of_other_formulas": [{"formula": "Pd2Ge", "space_group": "P-62m", "share_of_atoms": 0.545, "formation_energy_eV_per_atom": -0.522, "structure_is_from": "the Materials Project"}, {"formula": "BaPd2Ge2", "space_group": "Cmcm", "share_of_atoms": 0.455, "formation_energy_eV_per_atom": -0.717, "structure_is_from": "Alexandria"}], "energy_above_that_mixture_meV_per_atom": 33}, "structure": {"cell": {"a": 7.288, "c": 4.138}, "sites": [["Ba", "1a", 0, 0, 0], ["Pd", "3j", 0.535, 0.465, 0], ["Pd", "3k", 0.2044, 0.7956, 0.5], ["Ge", "1c", "1/3", "2/3", 0], ["Ge", "3k", 0.7979, 0.2021, 0.5]], "relaxed_in": "r²SCAN", "before_relaxation": {"source": "a calculated one from the Alexandria database", "space_group": "P-6m2", "cell": {"a": 7.394, "c": 4.118}, "sites": [["Ba", "1a", 0, 0, 0], ["Pd", "3j", 0.535, 0.465, 0], ["Pd", "3k", 0.204, 0.796, 0.5], ["Ge", "1c", "1/3", "2/3", 0], ["Ge", "3k", 0.8, 0.2, 0.5]]}}, "notes_on_the_results": {"notes": ["The relaxed crystal is itself among the listed phases, one from Alexandria.", "No lower state came from starting with parallel spins."]}, "run_times": {"relaxation_and_ground_state": ["The learned potential PET-MAD, first guess at the structure, which DFT may not use (11 atoms): 11 s on 4 vCPUs (Intel Xeon).", "r²SCAN single point, 5 runs (11 atoms): from 12 s (225 k-points, light settings) to 27 s (588 k-points) on 4 vCPUs (AMD EPYC), summing to 1.7 min.", "r²SCAN relaxation (11 atoms, 225 k-points, 5 steps): 27 s on 4 vCPUs (AMD EPYC).", "r²SCAN single point with band energies (11 atoms, 360 k-points, bands at 120 k-points): 22 s on 16 vCPUs (AMD EPYC).", "Together these used 15 vCPU-minutes."]}}